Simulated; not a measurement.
{"formula": "Cs2Ac2NpSe6", "space_group": "C2/m", "property": "orbital make-up of the electronic states", "method": {"name": "r²SCAN+rVV10, with Löwdin's projections of the states", "program": "our DFT code", "known_error": "In our tests on 61 crystals, our DFT code and VASP agreed within 0.05 eV on a centre and 1 point on a share nine times in ten, but another choice of orbitals often changes a share by 10 to 60% of itself, and typically moves a centre by 0.1 eV, or by 0.3 for an early metal's d and 0.7 for a metal's p."}, "notes": ["Our DFT code projects the states on free atoms' orbitals, made orthogonal by Löwdin's method, and our own script averages over energy, so counts and shares are approximate.", "A shell's centre is the mean energy of the middle 80% of its filled states, over all its element's atoms, and its marks are the means around their 10% and 90% points. Its count includes its share of the bonds, so a formally empty shell has one too.", "Energies are from the valence-band top, and states are counted down to −12 eV, or −17 for Cs 5p, Ac 6d, Np 6d and Se 4p. A shell may have gaps between its marks, so its centre is a mean and needn't be a level. Weight in a distant band can pull a mark far out, and the centre too.", "In reality the 5f states of Np are much changed by spin–orbit coupling and by correlation, which are left out, so their figures are only a rough guide.", "The shares of the highest filled and the lowest empty state are means over any states that are degenerate with them. Those within 0.3 eV can differ, since a flatter band nearby can outweigh that state.", "The rest of the states lies in shells that aren't named, such as most elements' outer s, or in no orbital, as between the atoms. Most metals' empty p shells aren't projected on, so their neighbours' counts and shares take in part of that weight.", "The empty d shell of Cs isn't projected on, so the other atoms' shares take in part of that weight.", "The d shells of Ac and Np are wide enough to take in part of the neighbours' states, so their weight in the filled states can be too high.", "The f shell of Ac is empty in the free atom, so its count is mixed in from other states, and its weight in the filled states depends much on the projection.", "These states are calculated without spin–orbit coupling, which would split Cs 5p and Se 4p.", "The remaining notes are on the crystal's structure and ground state.", "A partly filled 5f shell has several states in r²SCAN, and a calculation can end in one that is up to 0.1 eV per atom above the lowest, with another gap and another ranking of the magnetic orders.", "The ground state's moments on neptunium are the spins alone, without the orbital moments that spin–orbit coupling brings. The real moments on neptunium, and their order, may be quite different, or they may vanish.", "r²SCAN puts the filled 5f levels of neptunium too high and the empty ones too low, so the real gap may be much wider than r²SCAN's.", "With spin–orbit coupling a gap in r²SCAN+rVV10 is usually too narrow, so it needn't be nearer the real one than the gap without.", "r²SCAN+rVV10 can choose the wrong magnetic order, or give one to a crystal that really has none."], "caution": "The crystal's structure or ground state is in some doubt; see the notes after the results.", "values": {"filled_shells": {"Cs 5p": {"electrons_per_atom": 6.0, "centre_eV": -7.99, "lower_mark_eV": -8.2, "upper_mark_eV": -7.9}, "Ac 6d": {"electrons_per_atom": 1.7, "centre_eV": null, "lower_mark_eV": null, "upper_mark_eV": -0.9}, "Ac 5f": {"electrons_per_atom": 0.4, "centre_eV": -2.29, "lower_mark_eV": -11.0, "upper_mark_eV": -0.4}, "Np 6d": {"electrons_per_atom": 2.2, "centre_eV": null, "lower_mark_eV": null, "upper_mark_eV": -1.3}, "Np 5f": {"electrons_per_atom": 3.9, "centre_eV": -0.6, "lower_mark_eV": -1.4, "upper_mark_eV": -0.1}, "Se 4p": {"electrons_per_atom": 4.7, "centre_eV": -1.34, "lower_mark_eV": -2.4, "upper_mark_eV": -0.5}}, "shares_within_0.3_eV_of_the_valence_band_top_percent": {"Np 5f": 55, "Se 4p": 39, "Ac 6d": 2, "Ac 5f": 2, "the rest": 2}, "shares_within_0.3_eV_of_the_conduction_band_bottom_percent": {"Np 5f": 78, "Se 4p": 14, "Ac 6d": 4, "Ac 5f": 1, "the rest": 3}, "shares_of_the_highest_filled_state_percent": {"Np 5f": 47, "Se 4p": 47, "Ac 5f": 2, "Ac 6d": 2, "the rest": 2}, "shares_of_the_lowest_empty_state_percent": {"Np 5f": 82, "Se 4p": 8, "Ac 6d": 6, "Ac 5f": 1, "the rest": 3}}, "structure": {"cell": {"a": 7.744, "b": 13.252, "c": 8.821, "beta": 107.38}, "sites": [["Cs", "4g", 0, 0.1724, 0], ["Ac", "4h", 0, 0.3343, 0.5], ["Np", "2c", 0, 0, 0.5], ["Se", "4i", 0.24, 0, 0.3106], ["Se", "8j", 0.2191, 0.155, 0.6894]], "relaxed_in": "r²SCAN+rVV10", "starting_structure": "a calculated one from the Alexandria database"}, "ground_state": {"method": "r²SCAN+rVV10", "program": "our DFT code", "energy_above_hull_meV_per_atom": 45, "magnetic_order": "antiferromagnetic"}, "notes_on_the_results": {"notes": ["Part of Ac 6d lies far down, among the s bands, which pull its lower mark down to −11.4 eV, and can pull its centre too, which comes out at −2.92 eV, so neither is given as a value.", "Part of Np 6d lies far down, among the s bands, which pull its lower mark down to −11.4 eV, and can pull its centre too, which comes out at −3.07 eV, so neither is given as a value.", "The highest energy at which Cs 5p holds most of the states is −7.82 eV, and the next band begins 4.95 eV above that.", "The remaining notes are on the crystal's structure and ground state.", "The ground state's band edges weren't searched for again with spin–orbit coupling, so its gap with that may be too wide."]}, "run_times": {"this_property": ["Our DFT code, r²SCAN+rVV10 single point with density of states (22 atoms, 36 k-points, 280-point k-mesh for the density of states, spin-polarised): 12 min on 16 vCPUs (AMD EPYC)."]}}